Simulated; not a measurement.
{"formula": "Ca3Ni3PdO8", "space_group": "R-3m", "property": "relaxed structure and formation energy", "method": {"name": "r²SCAN+U (U = 2.4 eV on Ni)", "program": "dft", "known_error": "On oxides and halides with a U in our tests, it missed measured formation enthalpies by 0.03 eV per atom and volumes by 1% on average. Its competing phases and elements may have used any of our builds. Put on one zero, their energies agreed within 0.13 meV per atom in nine of ten, but about one magnetic run in fifty ended in another state."}, "notes": ["A learned potential took the relaxation's first steps, and DFT finished it. No distortion of lower symmetry was looked for, except any that an order of spins or orbitals brings, so the crystal may be unstable against one.", "The hull is built from a list of measured and predicted phases of these elements, in the same method. Most of those were relaxed by a learned potential and then loosely by DFT, which in a few left the potential's cell as it was.", "The energies of the metals with a U, and of O₂, F₂ and Cl₂, each have a shift that is fitted to measured formation enthalpies.", "A label such as O1 counts that element's sites, in the structure's order.", "The formation energy is relative to fcc Ca, Ni's fitted energy, fcc Pd (ferromagnetic in r²SCAN, unlike the real metal; the moments lower that metal by about 10 meV per Pd atom) and O₂'s fitted energy.", "Our list of phases has no other structure of this formula, so none was compared.", "Its gap is called direct or indirect in the zone of the magnetic cell, which is twice as large as the crystal's primitive cell and folds its bands.", "In our tests on oxides of divalent Mn or Ni, the gap in r²SCAN with a U was mostly too narrow, by up to 1.8 eV.", "r²SCAN+U can choose the wrong magnetic order, or give one to a crystal that really has none."], "structure": {"cell": {"a": 6.257, "c": 15.488}, "sites": [["Ca", "9d", 0.5, 0, 0.5], ["Ni", "9e", 0.5, 0, 0], ["Pd", "3a", 0, 0, 0], ["O", "6c", 0, 0, 0.2584], ["O", "18h", 0.1598, 0.8402, 0.0687]], "relaxed_in": "r²SCAN+U (U = 2.4 eV on Ni)", "before_relaxation": {"source": "a calculated one from the Alexandria database", "space_group": "R-3m", "cell": {"a": 6.324, "c": 15.622}, "sites": [["Ca", "9d", 0.5, 0, 0.5], ["Ni", "9e", 0.5, 0, 0], ["Pd", "3a", 0, 0, 0], ["O", "6c", 0, 0, 0.2579], ["O", "18h", 0.1605, 0.8395, 0.0691]]}}, "values": {"formation_energy_eV_per_atom": -1.933, "energy_above_hull_meV_per_atom": 40, "band_gap_eV": 1.72, "gap_is_direct": false, "least_direct_gap_eV": 2.02, "density_g_per_cm3": 5.03, "volume_Å3_per_atom": 11.67, "magnetic_order": "antiferromagnetic", "kind_of_order_is_decided_in_this_method": true, "net_moment_μB_per_formula_unit": 0.0, "dimensions_of_bonding": 3, "is_polar": false, "nearest_neighbours_Å": {"Pd–O": 2.03, "Ni–O": 2.13, "Ca–O": 2.3}, "neighbours": {"Ca": "6 O (2 at 2.30 and 4 at 2.33 Å) [CaO₆ octahedron, angles 80 to 100°]", "Ni": "6 O (4 at 2.13 and 2 at 2.15 Å) [NiO₆ octahedron, angles 80 to 100°]", "Pd": "6 O at 2.03 Å [PdO₆ octahedron, angles 85 to 95°]", "O1": "3 Ni at 2.15 Å and 3 Ca at 2.30 Å", "O2": "1 Pd at 2.03 Å, 2 Ni at 2.13 Å and 2 Ca at 2.33 Å"}, "shortest_distances_of_other_pairs_Å": {"Ca–Ca": 3.13, "Ni–Ni": 3.13, "Ni–Pd": 3.13, "Ca–Ni": 3.15, "Ca–Pd": 3.15}, "lowest_mixture_of_other_formulas": [{"formula": "NiO", "space_group": "Fm-3m", "share_of_atoms": 0.4, "formation_energy_eV_per_atom": -1.234, "structure_is_from": "the Materials Project"}, {"formula": "Ca4PdO6", "space_group": "R-3c", "share_of_atoms": 0.367, "formation_energy_eV_per_atom": -2.621, "structure_is_from": "the Materials Project"}, {"formula": "Ca2PdO4", "space_group": "Pbam", "share_of_atoms": 0.233, "formation_energy_eV_per_atom": -2.224, "structure_is_from": "OQMD"}], "energy_above_that_mixture_meV_per_atom": 40}, "notes_on_the_results": {"notes": ["Through its 6 O, Ca shares edges with 4 Ca, 4 Ni and 2 Pd, and corners with 6 Ni. Through its 6 O, Ni shares edges with 4 Ca, 4 Ni and 2 Pd, and corners with 6 Ca. Through its 6 O, Pd shares edges with 6 Ca and 6 Ni.", "Occupations of the d shells' natural orbitals, out of 1 for each spin, with U = 2.4 eV on Ni: Ni, majority 1.00 × 5 and minority 1.00 × 2, 0.99, 0.15, 0.14."]}, "run_times": {"relaxation_and_ground_state": ["The learned potential PET-OMat, first guess at the structure, which DFT may not use (15 atoms): 7 s on 4 vCPUs (AMD EPYC).", "r²SCAN+U single point, 6 runs: from 12 s (15 atoms, 4×4×4 k-mesh, light settings) to 27 s (15 atoms, 6×6×6 k-mesh, spin-polarised) on 4 vCPUs (AMD EPYC), summing to 1.9 min.", "r²SCAN+U single point, 6 runs (30 atoms, spin-polarised): from 11 s to 30 s (both of those: 32 k-points, light settings) on 16 vCPUs (AMD EPYC), summing to 2.2 min.", "r²SCAN+U relaxation (15 atoms, 4×4×4 k-mesh, spin-polarised, 5 steps): 11 s on 16 vCPUs (AMD EPYC).", "r²SCAN+U single point with band energies, 3 runs (30 atoms, 108 k-points, spin-polarised): from 18 s (bands at 11 k-points) to 30 s (bands at 40 k-points) on 16 vCPUs (AMD EPYC), summing to 73 s.", "Together these used 65 vCPU-minutes."]}}